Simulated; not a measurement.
{"formula": "La2ScSi2", "space_group": "P4/mbm", "property": "optical response and colour of a metal", "method": {"name": "r²SCAN", "program": "dft", "known_error": "In our tests on 21 metals, its reflectance near 633 nm missed the measured one by 4 percentage points in the median, but by 19 to 28 in copper, TiN and AuAl₂, and in an earlier test by 38 in VN."}, "notes": ["The spectrum is that of independent particles, without local fields or spin–orbit coupling. The free electrons' damping isn't calculated, but taken as 0.1 eV. The transitions between bands are smeared by 0.1 eV, and their lifetimes, which would smooth peaks and dips, are left out.", "A reflectance is a flat surface's at normal incidence, and the colour is that of its mirror reflection in daylight. They and ε are means over polarisations. The film is free-standing and has that mean ε, and the sunlight is AM1.5G. The sphere is far smaller than the wavelength, and a value for a range is a mean over photon energy. The dip is the lowest clear local minimum from 390 to 750 nm, and its place is only rough.", "These are the figures of the magnetic order that is given, and can change much with that order. The plasma energy and colour can be far off if the moments are false. r²SCAN misplaces the f levels of La, so the transitions from or to them are unreliable.", "The lowest plasmon is taken as the first energy at which ε₁ rises through zero with an ε₂ under 2, or under 5 if that zero is sharp. The strongest peak of energy loss can lie far higher. Over 8 eV ε₁ often grazes zero, so the plasmon can be many eV wide, and another zero could have counted. Its energy hasn't been tested against measurement."], "caution": "The crystal's structure or ground state is in some doubt; see the notes after the results.", "structure": {"cell": {"a": 7.491, "c": 4.561}, "sites": [["La", "4g", 0.1776, 0.6776, 0], ["Sc", "2b", 0, 0, 0.5], ["Si", "4h", 0.3833, 0.8833, 0.5]], "relaxed_in": "r²SCAN", "starting_structure": "a calculated one from the Materials Project"}, "values": {"unscreened_plasma_energy_of_free_electrons_eV": 2.18, "least_unscreened_plasma_energy_over_polarisations_eV": 2.04, "polarisation_of_plasmon_and_onset": "none, as they are those of the mean ε", "lowest_plasmon_eV": 13.41, "interband_onset_eV": null, "reflectance_percent": {"450 nm": 44, "550 nm": 51, "633 nm": 51, "650 nm": 50}, "permittivity_at_633_nm": {"ε1": 5.2, "ε2": 21}, "dip_in_reflectance": {"wavelength_nm": 740, "reflectance_percent": 47}, "interband_ε2": {"0.5 eV": 27, "0.75 eV": 19, "1 eV": 22, "1.25 eV": 34, "1.5 eV": 20, "2 eV": 21, "3 eV": 14, "5 eV": 8.9}, "colour_CIELAB": {"L*": 76, "a*": 1, "b*": 6, "C*": 6}, "sunlight_absorbed_by_an_opaque_piece_percent": 50, "daylight_through_a_10_nm_film_percent": 27, "width_of_hyperbolic_range_eV": 0.0, "absorption_of_a_small_sphere_in_water_um2_per_um3": {"400 to 700 nm": 16, "700 to 1350 nm": 5.1}, "mean_interband_ε2_from_800_to_2500_nm": 24}, "ground_state": {"method": "r²SCAN", "program": "dft", "energy_above_hull_meV_per_atom": 15, "magnetic_order": "ferromagnetic", "kind_of_order_is_decided_in_this_method": false}, "notes_on_the_results": {"notes": ["The free electrons' plasma energy is 2.18 eV (2.2 across c and 2.0 along c). The mean ε₁ first rises through zero at 0.44 eV, but with an ε₂ of 35 that is too damped to count as a plasmon. The lowest zero that is sharp, or has little loss, is the plasmon at 13.41 eV.", "Up to 8 eV, the mean ε₂ of the transitions between bands has local peaks of 34 at 1.2 eV and 9.7 at 5.2 eV. It is already over 1 at 0.3 eV, the lowest energy that is looked at, so no onset is given. A clear window, in which it stays under 1 just above the plasmon, is looked for only where the plasmon lies under 5 eV.", "At 633 nm, depending on the polarisation, it reflects 49% across c and 54% along c, a contrast of 5 points.", "The absorption of a small sphere of it in water has no strong, clear peak between 0.5 and 5 eV, but rises to 52 μm² per μm³ by 5 eV. The sphere's plasmon needs ε₁ near −3.5 and a small ε₂.", "From 3.72 eV to 5.25 eV, ε₁ is negative for one polarisation and positive for another, and that is the widest of several such stretches. But to count as hyperbolic it has to be larger in size than ε₂ in both, and no such range is 0.05 eV wide. Within that stretch it comes nearest at 4.28 eV, where ε is −2.2 + 8.7i across c and 2.2 + 6.1i along c.", "The remaining notes are on the crystal's structure and ground state.", "The magnetic order is undecided, since the lowest states are too close to rank with confidence. DFT often gives a metal weak moments that the real one lacks, so this one's may not be real."]}, "run_times": {"this_property": ["r²SCAN single point with independent-particle optics (10 atoms, 350 k-points, 175-point k-mesh for the optics, 171 bands, k·p interpolation between the k-points, spin-polarised): 47 s on 16 vCPUs (AMD EPYC)."]}}